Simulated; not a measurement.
{"formula": "Mg4Al3", "space_group": "C2/m", "property": "optical response and colour of a metal", "method": {"name": "r²SCAN", "program": "dft", "known_error": "In our tests on 21 metals, its reflectance near 633 nm missed the measured one by 4 percentage points in the median, but by 19 to 28 in copper, TiN and AuAl₂, and in an earlier test by 38 in VN."}, "notes": ["The spectrum is that of independent particles, without local fields or spin–orbit coupling. The free electrons' damping isn't calculated, but taken as 0.1 eV. The transitions between bands are smeared by 0.1 eV, and their lifetimes, which would smooth peaks and dips, are left out.", "A reflectance is a flat surface's at normal incidence, and the colour is that of its mirror reflection in daylight. They and ε are means over polarisations. The film is free-standing and has that mean ε, and the sunlight is AM1.5G. The sphere is far smaller than the wavelength, and a value for a range is a mean over photon energy.", "The lowest plasmon is taken as the first energy at which ε₁ rises through zero with an ε₂ under 2, or under 5 if that zero is sharp. The strongest peak of energy loss can lie far higher. Over 8 eV ε₁ often grazes zero, so the plasmon can be many eV wide, and another zero could have counted. Its energy hasn't been tested against measurement."], "caution": "The crystal's structure or ground state is in some doubt; see the notes after the results.", "values": {"unscreened_plasma_energy_of_free_electrons_eV": 8.0, "least_unscreened_plasma_energy_over_polarisations_eV": 7.22, "polarisation_of_plasmon_and_onset": "in the direction in which the crystal conducts best", "lowest_plasmon_eV": 12.95, "interband_onset_eV": null, "reflectance_percent": {"450 nm": 88, "550 nm": 87, "633 nm": 86, "650 nm": 85}, "permittivity_at_633_nm": {"ε1": -39, "ε2": 25}, "interband_ε2": {"0.5 eV": 132, "0.75 eV": 66, "1 eV": 58, "1.25 eV": 37, "1.5 eV": 45, "2 eV": 22, "3 eV": 5.1, "5 eV": 1.0}, "plasmonic_quality_−ε1/ε2_at_633_nm": 1.6, "colour_CIELAB": {"L*": 95, "a*": 0, "b*": -1, "C*": 1}, "sunlight_absorbed_by_an_opaque_piece_percent": 14, "daylight_through_a_10_nm_film_percent": 13, "width_of_hyperbolic_range_eV": 0.0, "absorption_of_a_small_sphere_in_water_um2_per_um3": {"400 to 700 nm": 4.3, "700 to 1350 nm": 1.7}, "mean_interband_ε2_from_800_to_2500_nm": 60}, "structure": {"cell": {"a": 9.519, "b": 4.266, "c": 6.776, "beta": 97.91}, "sites": [["Mg", "4i", 0.2893, 0, 0.8507], ["Mg", "4i", 0.4278, 0, 0.29], ["Al", "2a", 0, 0, 0], ["Al", "4i", 0.1435, 0, 0.4274]], "relaxed_in": "r²SCAN", "starting_structure": "a calculated one from the Alexandria database"}, "ground_state": {"method": "r²SCAN", "program": "dft", "energy_above_hull_meV_per_atom": 49, "magnetic_order": "none"}, "notes_on_the_results": {"notes": ["The free electrons' plasma energy is 8.00 eV (8.7 at 41° from a, 8.0 along b and 7.2 at 33° from c). The plasmon is given for light polarised in the direction in which the crystal conducts best. With the transitions between bands, the lowest plasmon lies at 12.95 eV, where that polarisation's ε₁ rises through zero and ε₂, with the free electrons' part, is 0.06.", "For light polarised in the direction in which the crystal conducts best, the ε₂ of the transitions between bands is already over 1 at 0.3 eV, the lowest energy that is looked at, so no onset is given. But it falls under 1 higher up. Counting only energies below 5 eV, it stays there longest from 4.54 eV, and that stretch lasts up to 19 eV, as far as is looked. A clear window, in which it stays under 1 just above the plasmon, is looked for only where the plasmon lies under 5 eV.", "At 633 nm, depending on the polarisation, the reflectance runs from 83 to 90%, a contrast of 7 points.", "Between 0.5 and 5 eV, a small sphere of it in water absorbs with its most prominent peak at 1.41 eV, where its cross-section for each volume is 2.4 μm² per μm³ and ε is −14 + 37i for the polarisation that absorbs most. By 5 eV that cross-section has risen further, to 81. The sphere's plasmon needs ε₁ near −3.5 and a small ε₂.", "The remaining notes are on the crystal's structure and ground state.", "Another structure of this formula, one from Alexandria in space group P6/mmm, lies 10 meV per atom below the crystal."]}, "run_times": {"this_property": ["r²SCAN single point with independent-particle optics (7 atoms, 480 k-points, 240-point k-mesh for the optics, 67 bands, k·p interpolation between the k-points): 81 s on 4 vCPUs (Intel Xeon)."]}}